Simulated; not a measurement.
{"formula": "N2H4·H2O", "space_group": "P3_121", "property": "electric field gradients and quadrupole couplings", "method": {"name": "r²SCAN+rVV10", "program": "dft", "known_error": "In our tests on 74 crystals, 83 quadrupole couplings of various elements lay typically 10% from the measured ones, and within 25% four times in five, though small ones can be far off."}, "notes": ["The gradients are for atoms at rest. Vzz is the tensor's principal value of largest size. A coupling is the size of eQVzz/h, for the isotope's tabulated quadrupole moment Q (Stone, IAEA, INDC(NDS)-0833, 2021). A site's number counts its element's sites in the structure's order.", "Our tests had no ²H, and no ¹⁴N in a molecule. Where water or a CH₃, NH₃ or NH₄ group turns, a measured coupling is an average, and can be far smaller.", "The remaining notes are on the crystal's structure and ground state.", "In a crystal of molecules, the gap in r²SCAN+rVV10 was typically 35 to 45% narrower than by G₀W₀ in our tests."], "caution": "Some of these results are doubtful; see the notes after them.", "structure": {"cell": {"a": 4.775, "c": 10.586}, "sites": [["O", "3a", 0.272, 0, "1/3"], ["N", "6c", 0.1661, 0.4116, 0.188], ["H", "6c", 0.075, 0.8525, 0.384], ["H", "6c", 0.1556, 0.6907, 0.777], ["H", "6c", 0.2196, 0.6273, 0.2289]], "relaxed_in": "r²SCAN+rVV10", "starting_structure": "a calculated one from the Materials Cloud three-dimensional crystals database, as copied in the data set Massive Atomic Diversity"}, "values": {"sites": {"O": {"Vzz_1e21_V_per_m2": -10.9, "asymmetry": 0.88, "isotope": "17O", "quadrupole_coupling_size_MHz": 6.72, "highest_NQR_line_MHz": 1.81}, "N": {"Vzz_1e21_V_per_m2": -10.2, "asymmetry": 0.83, "Vzz_axis": "at 66° to the line to its nearest atom, an H", "isotope": "14N", "quadrupole_coupling_size_MHz": 5.05, "highest_NQR_line_MHz": 4.83}, "H1": {"Vzz_1e21_V_per_m2": 2.57, "asymmetry": 0.14, "isotope": "2H", "quadrupole_coupling_size_MHz": 0.178, "highest_NQR_line_MHz": 0.14}, "H2": {"Vzz_1e21_V_per_m2": 3.39, "asymmetry": 0.16, "isotope": "2H", "quadrupole_coupling_size_MHz": 0.234, "highest_NQR_line_MHz": 0.185}, "H3": {"Vzz_1e21_V_per_m2": 3.06, "asymmetry": 0.17, "isotope": "2H", "quadrupole_coupling_size_MHz": 0.211, "highest_NQR_line_MHz": 0.167}}}, "ground_state": {"method": "r²SCAN+rVV10", "program": "dft", "energy_above_hull_meV_per_atom": 141, "magnetic_order": "none"}, "notes_on_the_results": {"notes": ["By Löwdin's projections, N's p orbital along the axis of Vzz holds 1.71 electrons, and the two across it 1.19 each on average. These counts move charge from anions to cations, so they compare only between sites with like neighbours, and to about 0.03 electron. In our tests such counts followed large changes of a gradient, but not always those of about 10%.", "Where the asymmetry is near 1, Vzz's sign and axis say little."]}, "run_times": {"this_property": ["r²SCAN+rVV10 single point with electric field gradients (27 atoms, 243 k-points): 5 s on 16 vCPUs (AMD EPYC).", "r²SCAN+rVV10 single point (27 atoms, 243 k-points): 4 s on 16 vCPUs (AMD EPYC).", "Together these used 2.4 vCPU-minutes."]}}